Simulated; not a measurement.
{"formula": "Sc12In3Sn", "space_group": "P4/mmm", "property": "plasma frequency and Fermi velocity", "method": {"name": "r²SCAN", "program": "The DFT code and BoltzTraP2 26.3.1", "known_error": "In our tests on 28 metals, its plasma frequencies missed the measured ones by 13% in the median and were mostly too high, most of all in the magnets Fe and FeSn, at 1.7 and 2.6 times the measured."}, "notes": ["BoltzTraP2 interpolated the bands from 396 irreducible k-points. The sums over the Fermi surface are at 300 K, without spin–orbit coupling. The plasma frequency is Drude's, unscreened. All electrons are taken to have one mean free path λ, which isn't calculated. Correlations that make electrons heavier are left out.", "These are the figures of the magnetic order that is given, and can change much with that order.", "The remaining notes are on the crystal's structure and ground state.", "r²SCAN can give a metal moments that are too large, or that the real one lacks, and can choose the wrong order."], "structure": {"cell": {"a": 4.522, "c": 18.099}, "sites": [["Sc", "1a", 0, 0, 0], ["Sc", "1b", 0, 0, 0.5], ["Sc", "2g", 0, 0, 0.2503], ["Sc", "4i", 0, 0.5, 0.125], ["Sc", "4i", 0, 0.5, 0.3749], ["In", "1c", 0.5, 0.5, 0], ["In", "2h", 0.5, 0.5, 0.25], ["Sn", "1d", 0.5, 0.5, 0.5]], "relaxed_in": "r²SCAN", "starting_structure": "a calculated one from the Alexandria database"}, "values": {"plasma_frequency_eV": 2.38, "rms_fermi_velocity_1e5_m_per_s": 2.63, "resistivity_times_mean_free_path_1e-16_ohm_m2": 26.0, "lowest_plasma_frequency_eV": 2.14, "highest_plasma_frequency_eV": 2.49, "resistivity_times_mean_free_path_along_best_axis_1e-16_ohm_m2": 23.7, "resistivity_times_mean_free_path_along_worst_axis_1e-16_ohm_m2": 32.4, "spin_polarisation_of_current_percent": 28}, "ground_state": {"method": "r²SCAN", "program": "dft", "energy_above_hull_meV_per_atom": 16, "magnetic_order": "ferromagnetic"}, "notes_on_the_results": {"notes": ["The plasma frequency is 2.49 eV in the ab plane and 2.14 along c, with a root mean square of 2.38.", "The resistivity times λ is 23.7 × 10⁻¹⁶ Ω m² in the ab plane and 32.4 along c, with a harmonic mean of 26.0.", "The mean plasma frequency is 1.90 eV for the majority spin and 1.42 eV for the minority spin, which add in squares. In these sums the two spins have 0.62 and 0.10 states per eV and atom, with root-mean-square velocities of 2.27 and 4.19 × 10⁵ m/s. With one relaxation time, the current's spin polarisation is 28%, in favour of the majority spin."]}, "run_times": {"this_property": ["r²SCAN single point with band energies, 7 runs (16 atoms, 576 k-points, spin-polarised): from 35 s (bands at 33 k-points) to 96 s (bands at 320 k-points) on 16 vCPUs (AMD EPYC), summing to 8.5 min.", "BoltzTraP2, band interpolation and Boltzmann transport, 4 runs (16 atoms): from 4 s (31 bands, 33 irreducible k-points) to 8 s (31 bands, 396 irreducible k-points) on 4 vCPUs (AMD EPYC), summing to 21 s.", "Together these used 2.3 vCPU-hours."]}}